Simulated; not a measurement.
{"property": "capture of carriers at a defect's level", "host": "Hf₀.₅Zr₀.₅O₂ in hafnia's polar orthorhombic form, with Hf and Zr in alternate (001) planes", "formula": "HfZrO4", "space_group": "Pc", "defect": "an interstitial O next to an interstitial O", "symbol": "O_i–O_i", "level": "(+2/+1)", "method": "Every value is calculated by DFT, and not measured, in our plane-wave PAW DFT code. Each is under its method's name: the screened hybrid HSE06; DD-r²SCAN, which is r²SCAN with a share of 1/ε∞ = 0.205 of unscreened exact exchange; the middle-range hybrid HISS; or plain r²SCAN, whose gap is too narrow. The cell has 144 sites, on r²SCAN's lattice, with one mean-value k-point and smooth cutoffs centred on 510 eV (HSE06 and HISS) and 540 eV (DD-r²SCAN and r²SCAN). Each charge's start came from a search of many sites, shapes and spins in r²SCAN and HSE06, on an earlier build. HSE06 relaxed those starts. To find two states that a downhill path joins, one charge's structure is then given the other charge and relaxed. Each method relaxed both states at those spins, and followed each along the line through the minima, with closed shells kept unpolarised. Lower electronic states were searched for at both minima's structures, and not at the other points. The points take a looser SCF tolerance than the default, which moved a test's energy by under 0.2 meV. Where the carrier leaves its orbital on the defect, the difference of the two curves is extended as a straight line. Levels have Kumagai and Oba's correction (Phys. Rev. B 89, 195205), and count from that method's own band edges. The ions beyond the cell are added, as a second vibration that a point charge displaces, to the relaxation energies, Huang–Rhys factors, light, barriers and cross-sections. Cross-sections follow Alkauskas, Yan and Van de Walle (Phys. Rev. B 90, 075202), on each method's anharmonic curves. All take HSE06's electron–phonon coupling with the bands within 26 meV of the edge, uncorrected for the cell's charge, and a point charge's Sommerfeld factor at HSE06's harmonic mean mass. That analysis is by our own code. There is no spin–orbit coupling, dispersion term, vibrational entropy or narrowing of the gap by vibrations.", "lab_check": {"result": "This kind missed most of the marks that were set before it was compared with measurements. Only its levels passed. The figures are HSE06's, mostly for Si, Ge and GaN, and no gate oxide or silicon nitride was checked.", "levels": "Passed in HSE06 and DD-r²SCAN, and missed in the other two. 55 of 57 were found, and missed by 0.13 eV on average (10% of the gap), and by up to 0.67. DD-r²SCAN's missed by 0.13, HISS's by 0.18 and r²SCAN's by 0.28. Differences within a host missed by 0.14 eV, which is 90% of their mean size, though those over 0.2 eV had the right sign in 93% of pairs. The only three in oxides (Ga₂O₃ and ZnO) were all about 0.4 eV too shallow (34 to 71% of their depth). HSE06's gaps of GaN and AlN are 8% too narrow, and the other hybrids' 5 to 16% too wide. Oxides' gaps may be further off.", "relaxation_energies": "Missed. 20 were too large by 0.17 eV on average (53% of the measured mean), as an offset and not a factor, and the other hybrids' were larger still. In GaN about 0.07 eV of that comes from how the measured ones are defined. Changes within a host were good to 28%, and those over 0.1 eV had the right sign in 96% of pairs. Ten phonon energies were 37% too low, largely as they leave out the ions beyond the cell.", "light": "Missed. All 16 energies were too low, by 0.45 eV on average (17%; DD-r²SCAN's missed by 12% and HISS's by 11%) and by up to 1.3 in ZnO, though changes over 0.2 eV within a host all had the right sign. Ten widths in GaN were within 11% on average, but their order was unreliable.", "cross_sections": "Missed badly. 30 of 44 got a value. The 16 that release under three times their relaxation energy were off by a median factor of 10, and by up to 10⁵. The other 14 were off by a median factor of about 6,000, and by up to 10¹⁰ or more, nearly all too low, as were all 7 at attractive centres.", "barriers": "Missed. The cross-sections' own had a value for only 11, which missed by 0.02 eV on average, or as much as their size. Of the 16 classical barriers on the curves, 8 were under 0.1 eV, and the rest were 0.12 to 2.3 eV. So a high barrier or a small cross-section here doesn't show that the real capture is slow."}, "known_error": "A random sample, of 69 levels of 25 defects, was repeated in HSE06 in a cell about twice as large, at one k-point. In gaps over 2 eV the levels moved by 0.3% of the gap on average, the relaxation energies by 1.5% of their mean and the barriers by 5% of theirs. In narrower gaps those were 1.3%, 7% and 27%, the last mostly in a few cases. Cross-sections typically moved under twofold, but at worst by over 10⁵ (in Ge). By the later, fuller set of those repeats, about one in nine distances between the minima, and one in seven Huang–Rhys factors, moved by 10% or more. Searching 26 crossings in all coordinates changed their barriers by about 20% of their mean, and lowered 5 by over 0.1 eV. In a small cell, VASP's HSE06 repeated 172 sums of the two relaxation energies to 0.3% of their mean in the wider gaps, and to 0.5% in the narrower. In one more it ended in another electronic state, and was 55% higher. A barrier that rests on an extended curve is rough. Searching 61 defects again, with three times the random moves, found a lower state at 7 of their 183 stable charges (4%).", "definitions": "Q is the mass-weighted distance along the straight line from the higher charge's minimum (x = 0) to the lower's (x = 1). A charge's relaxation energy is its energy at the other's structure above its own minimum. Its phonon energy is from the cell's curvature along Q about that minimum, and its Huang–Rhys factor counts the phonons in its relaxation. A barrier on the curves is the least classical energy at which the two states meet, with the carrier at its band's edge. Tunnelling or a crossing off the line can make a real activation energy far lower, and a repulsive centre's field adds to it. Marcus's is (released − λ)²/4λ, for the mean relaxation energy λ, where the two are within twofold. A capture is inverted if it releases more than the final charge's relaxation energy. Light's energies are vertical ones, between the level and that band's edge. They're given where they lie in the gap and both charges keep the carrier on the defect, and don't show that it glows. A width is at half height, for a Gaussian. It takes one vibration along the line for all those in the cell, and so is narrower than they would give wherever soft and stiff ones both take part. A cross-section is for direct capture by many phonons alone, into one final structure, and is the coefficient over √(3kT/m), with the density-of-states mass. It leaves out capture through excited or hydrogen-like states, other vibrations, Auger capture and light, so a real one can be far larger. The carrier is taken to be in its band, though many oxides trap holes by themselves. A host's atom between the sites, with an empty site beside it, has sometimes just swung aside by about 1 Å, with its bonds whole. A small v is a vacancy.", "notes_with_values_in_HSE06_unless_they_name_another_method": ["In this host HSE06 traps a hole with no defect, about 0.35 eV from its band's edge. So a defect binds one only by as much as its level is deeper than that.", "Some of these results are doubtful; see the notes after them."], "band_gap_eV": {"HSE06": 5.62, "DD-r²SCAN": 6.33, "HISS": 6.49, "r²SCAN": 4.47}, "level_above_valence_band_eV": {"HSE06": 2.25, "DD-r²SCAN": 2.46, "HISS": 2.91, "r²SCAN": 1.18}, "distance_between_the_minima_u½Å": {"HSE06": 3.83, "DD-r²SCAN": 3.91, "HISS": 4.0, "r²SCAN": 4.01}, "longest_move_of_an_atom_Å": {"HSE06": 0.46, "DD-r²SCAN": 0.47, "HISS": 0.49, "r²SCAN": 0.5}, "part_of_each_relaxation_energy_from_ions_beyond_the_cell_eV": 0.29, "states": [{"charge": 2, "net_spin_μB": 0, "structure_in_HSE06": "One O lies between the sites, with 1 O at 1.44 Å, 2 Hf at 2.09 to 2.23 Å and 1 Zr at 2.39 Å. One O lies between the sites, with 1 O at 1.43 Å, 1 Hf at 2.04 Å and 1 Zr at 2.19 Å. One O lies 0.90 Å from a 3-fold site of O, with 1 O at 1.43 Å, 2 Zr at 2.10 to 2.14 Å and 1 Hf at 2.74 Å. A 3-fold site of O is empty, 1.42 Å from the O, 1.26 Å from the O and 1.96 Å from the O.", "relaxation_energy_eV": {"HSE06": 2.67, "DD-r²SCAN": 2.73, "HISS": 3.29, "r²SCAN": 1.82}, "phonon_energy_meV": {"HSE06": 63, "DD-r²SCAN": 62, "HISS": 66, "r²SCAN": 58}, "Huang_Rhys_factor": {"HSE06": 41.0, "DD-r²SCAN": 43.0, "HISS": 49.0, "r²SCAN": 30.0}}, {"charge": 1, "net_spin_μB": 1, "structure_in_HSE06": "One O lies between the sites, with 1 O at 1.44 Å, 2 Hf at 2.08 to 2.26 Å and 1 Zr at 2.33 Å. One O lies 0.81 Å from a 3-fold site of O, with 1 O at 1.42 Å, 2 Zr at 2.10 to 2.17 Å and 1 Hf at 2.72 Å. Those two atoms are 3.33 Å apart. Of the host's other atoms, these have drawn apart: O–Hf from 2.14 to 3.16 Å.", "relaxation_is_a_rough_one_from_an_extended_curve_in": "HISS", "relaxation_energy_eV": {"HSE06": 3.16, "DD-r²SCAN": 3.34, "HISS": 4.2, "r²SCAN": 2.84}, "phonon_energy_meV": {"HSE06": 34, "DD-r²SCAN": 33, "HISS": 33, "r²SCAN": 29}, "Huang_Rhys_factor": {"HSE06": 88.0, "DD-r²SCAN": 96.0, "HISS": 120.0, "r²SCAN": 92.0}}], "electron_capture": {"reaction": "O_i–O_i(+2) + e⁻ → O_i–O_i(+1)", "centre": "attractive", "energy_released_eV": {"HSE06": 3.37, "DD-r²SCAN": 3.87, "HISS": 3.59, "r²SCAN": 3.28}, "barrier_rests_on_an_extended_curve_in": "HSE06, DD-r²SCAN, HISS and r²SCAN", "barrier_on_the_curves_eV": {"HSE06": 0.01, "DD-r²SCAN": 0.0, "HISS": 0.03, "r²SCAN": 0.0}, "Marcus's_barrier_eV": {"HSE06": 0.02, "DD-r²SCAN": 0.06, "HISS": 0.0, "r²SCAN": 0.1}, "emitted_light_eV": {"HSE06": 0.21, "DD-r²SCAN": 0.53, "r²SCAN": 0.45}, "no_cross_section": "No usable electron–phonon coupling was obtained."}, "hole_capture": {"reaction": "O_i–O_i(+1) + h⁺ → O_i–O_i(+2)", "centre": "repulsive", "energy_released_eV": {"HSE06": 2.25, "DD-r²SCAN": 2.46, "HISS": 2.91, "r²SCAN": 1.18}, "barrier_on_the_curves_eV": {"HSE06": 0.04, "DD-r²SCAN": 0.02, "HISS": 0.02}, "Marcus's_barrier_eV": {"HSE06": 0.04, "DD-r²SCAN": 0.03, "HISS": 0.05, "r²SCAN": 0.14}, "absorbed_light_that_frees_the_carrier_eV": {"HSE06": 5.41, "DD-r²SCAN": 5.8, "r²SCAN": 4.02}, "doubts_on_the_cross_section": "In HSE06 and HISS the curves cross close to the minimum at which the coupling was taken, where a coupling that is linear in the move vanishes, so the cross-section may be off tenfold or more, mostly by being too small.", "direct_multiphonon_cross_section_at_300_K_cm²": {"HSE06": 2.4e-18, "HISS": 2.3e-18, "r²SCAN": 1.9e-19}, "its_range_among_the_hybrids_in_decades": 0.0, "in_HSE06": {"coupling_eV_per_u½Å": 0.03, "coupling_taken_at": "O_i–O_i(+1)", "Sommerfeld_factor_at_300_K": 0.016, "coefficient_at_300_K_cm³_per_s": 1.8e-11, "cross_section_cm²": {"150 K": 4.7e-19, "450 K": 5e-18}, "its_activation_energy_near_300_K_eV": 0.05}}, "agreement_between_methods": {"the_level_lies": {"in the gap's lower half": "HSE06, DD-r²SCAN, HISS and r²SCAN"}, "the_lower_barrier_on_the_curves_is": {"neither, within 0.05 eV or both too high": "HSE06, DD-r²SCAN and HISS", "the electron's": "r²SCAN"}, "the_electron's_capture_is": {"inverted": "HSE06, DD-r²SCAN and r²SCAN", "not inverted": "HISS"}, "the_hole's_capture_is": {"not inverted": "HSE06, DD-r²SCAN, HISS and r²SCAN"}, "range_of_λ_among_the_hybrids_as_percent_of_its_mean": 26}, "atoms_in_HSE06": {"orbital_that_takes_the_carrier": "By Löwdin's projections at x = 0.5 and one k-point, which can make like atoms differ, it has 42% on O3 (mostly p) and 40% on O5 (mostly p), and 1% on the half of the atoms that is furthest from the defect.", "bonds_and_near_distances_that_change_most_Å_from_+2_to_+1": ["O3–O5 1.431 → 2.081", "O3–Hf3 2.982 → 3.271", "Hf1–O5 2.439 → 2.277", "O3–Zr2 2.192 → 2.044", "Hf4–O1 3.108 → 2.999", "Hf2–O6 2.276 → 2.370"], "columns": "atom | place at x = 0, in Å from the defect's middle | move to x = 1, in Å | moments at x = 0 and 1, in μB | Bader charges likewise", "nearest_atoms": ["O1 | -0.98 0.13 -1.53 | -0.17 0.11 -0.07 | 0.00 0.03 | -0.73 -0.72", "O2 | -0.34 -0.02 1.50 | -0.06 0.01 0.13 | 0.00 0.01 | -0.70 -0.69", "O3 | 1.26 -0.18 -0.11 | -0.45 0.05 -0.08 | 0.00 0.52 | -0.69 -0.95", "O4 | -1.15 -0.26 -2.90 | -0.05 0.01 -0.04 | 0.00 0.01 | -0.72 -0.72", "O5 | 2.66 -0.46 0.04 | 0.13 -0.17 0.18 | 0.00 0.38 | -0.76 -1.14", "O6 | -1.21 0.05 2.64 | -0.03 0.04 0.16 | 0.00 0.00 | -0.76 -0.77", "Hf1 | 0.91 -1.81 1.06 | 0.04 0.10 -0.05 | 0.00 0.00 | 2.75 2.77", "Hf2 | -1.87 1.23 0.81 | 0.02 0.01 0.01 | 0.00 0.00 | 2.76 2.76", "Zr1 | -2.07 -1.67 -1.55 | 0.01 0.01 0.00 | 0.00 0.00 | 2.74 2.73", "Zr2 | 0.86 1.19 -1.77 | -0.05 -0.02 0.01 | 0.00 0.01 | 2.73 2.73", "O7 | 1.53 -0.68 2.80 | -0.01 0.01 0.05 | 0.00 0.00 | -1.34 -1.35", "Zr3 | 0.64 1.11 3.37 | 0.00 0.00 0.02 | 0.00 0.00 | 2.75 2.74", "O8 | -0.55 2.36 -0.40 | -0.03 0.04 0.00 | 0.00 0.00 | -1.39 -1.39", "O9 | 2.09 2.14 -0.43 | -0.02 -0.03 0.00 | 0.00 0.00 | -1.36 -1.37", "Hf3 | 3.68 1.25 0.88 | -0.05 -0.10 -0.02 | 0.00 0.01 | 2.78 2.78", "Hf4 | -1.70 1.17 -4.37 | -0.01 0.00 -0.03 | 0.00 0.00 | 2.78 2.77", "Zr4 | -2.12 -1.77 3.47 | 0.01 0.00 -0.01 | 0.00 0.00 | 2.75 2.74"]}, "curves_in_HSE06": {"columns": "x | Q in u½Å | the cell's energy in eV above its own minimum, of O_i–O_i(+2) | of O_i–O_i(+1). Brackets mark a point that the curve leaves out, as one charge's electrons are changing their state there or before it, and a dash one that wasn't obtained.", "points": ["-0.48 | -1.83 | 2.655 | (5.647)", "-0.38 | -1.44 | 1.445 | (4.437)", "-0.26 | -1.01 | 0.630 | (3.618)", "-0.17 | -0.67 | 0.248 | (3.226)", "0.00 | 0.00 | 0.000 | (2.871)", "0.25 | 0.96 | 0.328 | 1.803", "0.50 | 1.92 | 1.021 | 0.698", "0.75 | 2.87 | 1.767 | 0.148", "1.00 | 3.83 | 2.384 | 0.000", "1.23 | 4.73 | 2.825 | 0.093", "1.62 | 6.19 | (3.386) | 0.485", "2.20 | 8.42 | (4.352) | 1.383", "2.70 | 10.33 | – | 2.734"]}, "host_crystal": {"primitive_cell_Å": ["0.0000 5.0511 0.0000", "-0.0077 0.0000 5.0781", "5.2654 0.0000 -0.0080"], "supercell_matrix": [[-2, 1, -1], [1, -2, -1], [-1, -2, 1]], "nearest_image_Å": 12.5, "means_over_directions_in_r²SCAN": {"optical_permittivity": 4.88, "static_permittivity": 23.6, "mean_longitudinal_optical_phonon_meV": 83}, "masses_of_one_band_and_valley_in_HSE06": {"electron": {"density_of_states": 1.8, "harmonic_mean": 1.8}, "hole": {"density_of_states": 2.5, "harmonic_mean": 1.7}}}, "notes_on_the_results": {"notes_with_values_in_HSE06_unless_they_name_another_method": ["At the other charge's structure O_i–O_i(+2) has a lower electronic state than the one whose values are given: by 0.17 eV in HSE06 (net spin 0 μB), 0.29 eV in DD-r²SCAN (net spin 0 μB), 0.44 eV in HISS (net spin 0 μB) and 0.13 eV in r²SCAN (net spin 0 μB).", "This O_i–O_i(+1) lies 0.98 eV above the lowest that was found at that charge, and so is metastable. The level between the two charges' lowest states is at 1.27 eV from the valence band's edge.", "In O_i–O_i(+1) the parts have moved apart.", "In HSE06, DD-r²SCAN and r²SCAN the carrier changes its orbital on the defect between the minima. The curves keep to one orbital, so barriers beyond that change are less sure."]}, "run_times": ["HSE06 relaxation and search for lower electronic states in our DFT code, 4 runs (146 atoms): 29 to 117 s each on one H100.", "HSE06 in our DFT code: both charges' relaxations, the points of both curves, and the searches for lower electronic states (146 atoms): 253 s on one H100.", "HSE06 relaxation of the perfect supercell, and band edges in the primitive cell, in our DFT code (144 atoms): 24 s on one H200.", "HSE06 electron–phonon couplings with the band edges in our DFT code (146 atoms): 131 s on one H100.", "DD-r²SCAN in our DFT code: both charges' relaxations, the points of both curves, and the searches for lower electronic states (146 atoms): 289 s on one H100.", "DD-r²SCAN relaxation of the perfect supercell, and band edges in the primitive cell, in our DFT code (144 atoms): 24 s on one H200.", "HISS in our DFT code: both charges' relaxations, the points of both curves, and the searches for lower electronic states (146 atoms): 390 s on one H100.", "HISS relaxation of the perfect supercell, and band edges in the primitive cell, in our DFT code (144 atoms): 34 s on one H200.", "r²SCAN in our DFT code: both charges' relaxations, the points of both curves, and the searches for lower electronic states (146 atoms): 1,507 s on 32 vCPUs (AMD EPYC 9755).", "r²SCAN relaxation of the perfect supercell, and band edges in the primitive cell, in our DFT code (144 atoms): 17 s on 32 vCPUs (AMD EPYC)."]}